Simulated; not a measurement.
{"subject": "A step of wet etching: the Si–O bond of Si(OH)₃–OB(OH)₂, attacked in water by HF with HCl, with 3 further water molecules", "context": "The cluster is a free molecule that stands for one site of borosilicate glass, with no lattice to hold it. The etchant is met in HF–HCl cleans. Clusters and etchants are crossed systematically, so this needn't be a workable etch, and one step's rate isn't a film's etch rate.", "cluster_smiles": "OB(O)[O:2][Si:1](O)(O)O", "etchant_smiles": "[FH:3].Cl", "numbered_atoms": "1 is the centre, 2 leaves it, and 3 or an atom like it attacks. Protons on N, O, S and halogens are free to move, so the names are of the starting forms.", "total_charge": 0, "method": {"search": "A learned potential (OrbMol-v2), with a correction for the solvent that we fitted to DFT, searched at random for the complexes, intermediates and saddles, with protons passing directly or by way of the other molecules. It kept only paths on which the named etchant breaks the named bond, though a water may bind the centre too, and which leave the cluster's other bonds whole. So an attack by another of the molecules, on another bond or on a capping group may be faster. Most of that search ran on a quicker network that we taught to copy the potential, which then refined the lowest. All structures are closed shells, so no path by way of radicals, or of the solid's own electrons and holes, was searched.", "structures_and_vibrations": "B3LYP-D4 in PySCF, in a C-PCM continuum of water with SMD's radii (but at least 2 Å for metals), then converged the lowest candidates, followed each saddle downhill to both its ends by relaxations in short steps, and gave the vibrations, by differences of its forces. Its basis is def2-SVP on H to F, and def2-TZVP on heavier atoms without the main groups' f functions, with diffuse functions on N, chalcogens and halogens. Every structure, vibration and energy here is from DFT or beyond. ", "energies": "Final energies are single points by PySCF, in the def2-TZVPD basis with density fitting, in SMD's continuum of water at 25 °C, with SMD18's radii for Br and I and at least 2 Å for each metal. Elements past Kr have def2's scalar-relativistic core potentials, and there is no other relativity, no spin–orbit coupling and no counterpoise correction. The second continuum is C-PCM, with 1.2 times the van der Waals radii (1.32 Å for H, and at least 2.4 Å for metals) and no surface tensions. The values in a vacuum are on the same structures. There most ions with two or more negative charges don't bind their last electrons, which only the basis holds in. CCSD(T) is a composite estimate of its basis limit in a vacuum, with ωB97M-V's solvation energy added: Hartree–Fock in quadruple zeta, MP2's correlation extrapolated from triple and quadruple zeta (both by PySCF), and Psi4's DLPNO-CCSD(T) less its local MP2 in triple zeta, with its normal cut-offs, but for a tight one on pairs and looser ones on triples. The bases are jun-cc-pV(n+d)Z for H, B to F and Al to Cl, cc-pwCVnZ for the d block, and aug-cc-pwCVnZ less its highest diffuse shell for the heavier p block, with core potentials from Cu on. The d block's outer cores and the heavier p block's d shells are correlated, and other cores are frozen. On 14 small reactions of ours, the local approximation was 0.014 eV (0.6% of their mean size) from canonical CCSD(T) on average, and at most 0.04 eV (3%), and bound every complex a little too weakly.", "charges_and_bond_orders": "Charges, Wiberg's bond orders (both in intrinsic atomic orbitals) and frontier levels are ωB97M-V's in SMD. Atoms are numbered by their lines in that point's own structure, and angles are in degrees.", "free_energies": "A free energy adds to each method's energy the zero-point and thermal terms of a rigid rotor and harmonic oscillator, with Grimme's free-rotor entropy for soft modes, at 1 mol/L. Each state is the lowest arrangement that was found for it, with no symmetry number or entropy of conformers, so values are for one bond. Changes of conformer and of hydrogen bonds, the moves of protons away from an intermediate's centre or within the reactants' and products' complexes, and a metal's uptake of water are all taken to be fast.", "barriers_and_rates": "The barrier is the largest rise in free energy along the path, from the separate reactants, their complex, or any intermediate that is reached before that rise's top. B3LYP-D4, with estimated thermal terms, judges which minima off the path are so reached. But where such a minimum seemed deep enough to raise the barrier, and its way in lay within about 30 kJ/mol of that top, ωB97M-V at 25 °C settles it for all methods. Every method's barrier is along the path that is lowest by ωB97M-V, which needn't be its own lowest. Rates are Eyring's, with no tunnelling or recrossing. The continuum is that of pure water at 25 °C at every temperature, which is a rough stand-in for a hot or concentrated bath, and its own entropy is counted in the energy. Bringing molecules together costs a gas's entropy here, so a barrier from the separate reactants probably grows too fast with temperature, by roughly 15 kJ/mol in 100 K, and these rates give no reliable activation energy."}, "known_errors": "These calculations missed their check against measurements, in every method. On 31 measured rates of molecules in water, ωB97M-V's barriers are 13 kJ/mol (17%) off on average, which is over a hundredfold in rate. It orders 49 of 53 clearly different pairs of molecules' rates rightly, but its differences are about as far off as the measured ones are large. Against 19 etch rates of Si, Ge and their compounds, each taken as one site's barrier, it's 27 kJ/mol (30%) off, and orders only 16 of 21 clear pairs rightly, so it doesn't predict selectivities. Its 22 activation energies are 30 kJ/mol (51%) too low on average. No molecule tested an oxidation, fluoride's attack on Si, or any bond of Si or Ge but Si–O, and nothing tested HfO₂, ZrO₂, a low-k film or any III–V compound but AlN. For Si–O bonds, ωB97M-V's barriers are 13 kJ/mol (19%) too high on average for four methylsiloxanes with H₃O⁺ and OH⁻, but 30 (30%) too low against six etch rates of silica. In our own tests, three new searches in place of the one, with an earlier and less thorough way of following them up, moved 102 barriers by 4 kJ/mol (6%) on average, 13 of them by over 10, and by at most 26. Converging and vibrating the structures again in a triple-zeta basis on every atom moved 21 smaller cases' barriers by 1.2 kJ/mol (1.4%) on average, and by at most 4. The forces leave out the grid's response. Adding it, on a finer grid, moved 34 structures' free energies by 0.3 kJ/mol on average (0.4% of a typical barrier), and by at most 3.", "separate_reactants": {"about": "The zero of every level is the cluster alone at 1 mol/L, and the etchant together with its waters at 1 mol/L, each in the continuum. That leaves out the coming together of Cl⁻, H₃O⁺ and HF from a dilute bath, whose free energy is +45 kJ/mol by ωB97M-V at 1 mol/L, from three waters round each.", "cluster": {"centre": "Si5", "centre's_charge": 1.98, "centre's_neighbours": [{"atoms": "Si5–O4", "group": "O(B), which leaves", "length_ang": 1.634, "bond_order": 0.67, "charge": -0.89, "hydrogen_bonds_accepted": 0}, {"atoms": "Si5–O6", "group": "OH", "length_ang": 1.635, "bond_order": 0.75, "charge": -0.91, "hydrogen_bonds_accepted": 0, "angle_from_the_leaving_atom": 105}, {"atoms": "Si5–O7", "group": "OH", "length_ang": 1.631, "bond_order": 0.76, "charge": -0.91, "hydrogen_bonds_accepted": 0, "angle_from_the_leaving_atom": 113}, {"atoms": "Si5–O8", "group": "OH", "length_ang": 1.629, "bond_order": 0.76, "charge": -0.91, "hydrogen_bonds_accepted": 0, "angle_from_the_leaving_atom": 109}], "highest_filled_eV": -11.565, "lowest_empty_eV": 0.49}, "etchant_with_its_waters": {"molecules": "Cl⁻ + HF + H₃O⁺ + 2 H₂O", "highest_filled_eV": -9.801, "imaginary_modes_counted_as_real_per_cm": ["38i"]}}, "mechanism": "associative: the centre takes a new group, and the bond breaks afterwards", "lowest_path_found": [{"point": "the reactants' complex", "molecules": "BSiH₅O₆ + HF + Cl⁻ + H₃O⁺ + 2 H₂O", "free_energy_at_25_C_kJ_per_mol": {"ωB97M-V": 18.1, "PBE0-D3(BJ)": 12.8, "r²SCAN-D4": 13.3, "LC-ωPBE-D3(BJ)": 20.8, "ωB97M-V in C-PCM": 18.1}, "energy_without_thermal_terms_by_ωB97M-V_kJ_per_mol": -52.7, "centre": "Si5", "centre's_charge": 1.98, "centre's_neighbours": [{"atoms": "Si5–O4", "group": "O(B), which leaves", "length_ang": 1.619, "bond_order": 0.7, "charge": -0.87, "hydrogen_bonds_accepted": 0}, {"atoms": "Si5–O6", "group": "OH", "length_ang": 1.641, "bond_order": 0.72, "charge": -0.88, "hydrogen_bonds_accepted": 1, "angle_from_the_leaving_atom": 109}, {"atoms": "Si5–O7", "group": "OH", "length_ang": 1.638, "bond_order": 0.73, "charge": -0.88, "hydrogen_bonds_accepted": 1, "angle_from_the_leaving_atom": 111}, {"atoms": "Si5–O8", "group": "OH", "length_ang": 1.624, "bond_order": 0.78, "charge": -0.9, "hydrogen_bonds_accepted": 0, "angle_from_the_leaving_atom": 110}]}, {"point": "saddle 1", "what": "Between the two ends of its descents, Si5–F9 forms and H26 moves from F9 to O12.", "unstable_mode_per_cm": "192i", "that_mode_mostly_changes": ["Si5–F9", "F9–H26"], "free_energy_at_25_C_kJ_per_mol": {"ωB97M-V": 51.4, "PBE0-D3(BJ)": 54.4, "r²SCAN-D4": 47.2, "LC-ωPBE-D3(BJ)": 56.9, "ωB97M-V in C-PCM": 58.3}, "energy_without_thermal_terms_by_ωB97M-V_kJ_per_mol": -24.6, "centre": "Si5", "centre's_charge": 1.93, "centre's_neighbours": [{"atoms": "Si5–O4", "group": "O(B), which leaves", "length_ang": 1.635, "bond_order": 0.67, "charge": -0.87, "hydrogen_bonds_accepted": 0}, {"atoms": "Si5–O6", "group": "OH", "length_ang": 1.692, "bond_order": 0.63, "charge": -0.89, "hydrogen_bonds_accepted": 1, "angle_from_the_leaving_atom": 97}, {"atoms": "Si5–O7", "group": "OH", "length_ang": 1.643, "bond_order": 0.76, "charge": -0.9, "hydrogen_bonds_accepted": 0, "angle_from_the_leaving_atom": 122}, {"atoms": "Si5–O8", "group": "OH", "length_ang": 1.677, "bond_order": 0.67, "charge": -0.86, "hydrogen_bonds_accepted": 1, "angle_from_the_leaving_atom": 114}, {"atoms": "Si5–F9", "group": "F", "length_ang": 2.095, "bond_order": 0.25, "charge": -0.59, "hydrogen_bonds_accepted": 1, "angle_from_the_leaving_atom": 83}], "other_changing_bonds": [{"atoms": "F9–H26", "length_ang": 1.265, "bond_order": 0.3}, {"atoms": "O12–H26", "length_ang": 1.108, "bond_order": 0.52}]}, {"point": "intermediate 1", "what": "an adduct", "molecules": "BSiH₅O₆F⁻ + Cl⁻ + 2 H₃O⁺ + H₂O", "free_energy_at_25_C_kJ_per_mol": {"ωB97M-V": 24.4, "PBE0-D3(BJ)": 27.3, "r²SCAN-D4": 19.6, "LC-ωPBE-D3(BJ)": 29.4, "ωB97M-V in C-PCM": 26.3}, "energy_without_thermal_terms_by_ωB97M-V_kJ_per_mol": -57.4, "centre": "Si5", "centre's_charge": 1.94, "centre's_neighbours": [{"atoms": "Si5–O4", "group": "O(B), which leaves", "length_ang": 1.716, "bond_order": 0.55, "charge": -0.89, "hydrogen_bonds_accepted": 0}, {"atoms": "Si5–O6", "group": "OH", "length_ang": 1.677, "bond_order": 0.7, "charge": -0.89, "hydrogen_bonds_accepted": 1, "angle_from_the_leaving_atom": 92}, {"atoms": "Si5–O7", "group": "OH", "length_ang": 1.709, "bond_order": 0.61, "charge": -0.81, "hydrogen_bonds_accepted": 1, "angle_from_the_leaving_atom": 88}, {"atoms": "Si5–O8", "group": "OH", "length_ang": 1.697, "bond_order": 0.64, "charge": -0.84, "hydrogen_bonds_accepted": 1, "angle_from_the_leaving_atom": 91}, {"atoms": "Si5–F9", "group": "F", "length_ang": 1.724, "bond_order": 0.5, "charge": -0.65, "hydrogen_bonds_accepted": 0, "angle_from_the_leaving_atom": 176}]}, {"point": "saddle 2", "what": "Between the two ends of its descents, H26 moves from O13 to O4.", "unstable_mode_per_cm": "89i", "that_mode_mostly_changes": ["O4–H26", "O13–H26"], "free_energy_at_25_C_kJ_per_mol": {"ωB97M-V": 32.4, "PBE0-D3(BJ)": 34.8, "r²SCAN-D4": 26.5, "LC-ωPBE-D3(BJ)": 36.1, "ωB97M-V in C-PCM": 35.4}, "energy_without_thermal_terms_by_ωB97M-V_kJ_per_mol": -48.8, "centre": "Si5", "centre's_charge": 1.93, "centre's_neighbours": [{"atoms": "Si5–O4", "group": "O(B), which leaves", "length_ang": 1.813, "bond_order": 0.45, "charge": -0.8, "hydrogen_bonds_accepted": 1}, {"atoms": "Si5–O6", "group": "OH", "length_ang": 1.686, "bond_order": 0.65, "charge": -0.86, "hydrogen_bonds_accepted": 2, "angle_from_the_leaving_atom": 89}, {"atoms": "Si5–O7", "group": "OH", "length_ang": 1.689, "bond_order": 0.65, "charge": -0.86, "hydrogen_bonds_accepted": 1, "angle_from_the_leaving_atom": 87}, {"atoms": "Si5–O8", "group": "OH", "length_ang": 1.663, "bond_order": 0.73, "charge": -0.91, "hydrogen_bonds_accepted": 0, "angle_from_the_leaving_atom": 89}, {"atoms": "Si5–F9", "group": "F", "length_ang": 1.712, "bond_order": 0.51, "charge": -0.64, "hydrogen_bonds_accepted": 0, "angle_from_the_leaving_atom": 178}], "other_changing_bonds": [{"atoms": "O4–H26", "length_ang": 1.313, "bond_order": 0.31}, {"atoms": "O13–H26", "length_ang": 1.126, "bond_order": 0.51}]}, {"point": "intermediate 2", "what": "an adduct", "molecules": "BSiH₆O₆F + Cl⁻ + H₃O⁺ + 2 H₂O", "free_energy_at_25_C_kJ_per_mol": {"ωB97M-V": 21.7, "PBE0-D3(BJ)": 28.2, "r²SCAN-D4": 22.1, "LC-ωPBE-D3(BJ)": 29.7, "ωB97M-V in C-PCM": 26.0}, "energy_without_thermal_terms_by_ωB97M-V_kJ_per_mol": -61.8, "centre": "Si5", "centre's_charge": 1.95, "centre's_neighbours": [{"atoms": "Si5–O4", "group": "OH(B), which leaves", "length_ang": 1.938, "bond_order": 0.34, "charge": -0.71, "hydrogen_bonds_accepted": 0}, {"atoms": "Si5–O6", "group": "OH", "length_ang": 1.661, "bond_order": 0.7, "charge": -0.88, "hydrogen_bonds_accepted": 1, "angle_from_the_leaving_atom": 86}, {"atoms": "Si5–O7", "group": "OH", "length_ang": 1.677, "bond_order": 0.67, "charge": -0.85, "hydrogen_bonds_accepted": 1, "angle_from_the_leaving_atom": 85}, {"atoms": "Si5–O8", "group": "OH", "length_ang": 1.651, "bond_order": 0.73, "charge": -0.91, "hydrogen_bonds_accepted": 0, "angle_from_the_leaving_atom": 85}, {"atoms": "Si5–F9", "group": "F", "length_ang": 1.684, "bond_order": 0.54, "charge": -0.63, "hydrogen_bonds_accepted": 0, "angle_from_the_leaving_atom": 179}]}, {"point": "saddle 3", "what": "Between the two ends of its descents, Si5–O4 breaks.", "unstable_mode_per_cm": "121i", "that_mode_mostly_changes": ["O4–Si5"], "free_energy_at_25_C_kJ_per_mol": {"ωB97M-V": 22.4, "PBE0-D3(BJ)": 30.5, "r²SCAN-D4": 25.3, "LC-ωPBE-D3(BJ)": 33.2, "ωB97M-V in C-PCM": 27.1}, "energy_without_thermal_terms_by_ωB97M-V_kJ_per_mol": -58.6, "centre": "Si5", "centre's_charge": 1.98, "centre's_neighbours": [{"atoms": "Si5–O4", "group": "OH(B), which leaves", "length_ang": 2.234, "bond_order": 0.21, "charge": -0.72, "hydrogen_bonds_accepted": 0}, {"atoms": "Si5–O6", "group": "OH", "length_ang": 1.646, "bond_order": 0.72, "charge": -0.88, "hydrogen_bonds_accepted": 1, "angle_from_the_leaving_atom": 82}, {"atoms": "Si5–O7", "group": "OH", "length_ang": 1.661, "bond_order": 0.69, "charge": -0.86, "hydrogen_bonds_accepted": 1, "angle_from_the_leaving_atom": 80}, {"atoms": "Si5–O8", "group": "OH", "length_ang": 1.632, "bond_order": 0.77, "charge": -0.9, "hydrogen_bonds_accepted": 0, "angle_from_the_leaving_atom": 84}, {"atoms": "Si5–F9", "group": "F", "length_ang": 1.643, "bond_order": 0.57, "charge": -0.61, "hydrogen_bonds_accepted": 0, "angle_from_the_leaving_atom": 178}]}, {"point": "the products' complex", "molecules": "SiH₃O₃F + BH₃O₃ + Cl⁻ + H₃O⁺ + 2 H₂O", "free_energy_at_25_C_kJ_per_mol": {"ωB97M-V": -5.0, "PBE0-D3(BJ)": -3.5, "r²SCAN-D4": -4.8, "LC-ωPBE-D3(BJ)": 4.7, "ωB97M-V in C-PCM": -1.3}, "energy_without_thermal_terms_by_ωB97M-V_kJ_per_mol": -84.5, "centre": "Si5", "centre's_charge": 2.01, "centre's_neighbours": [{"atoms": "Si5–O4", "group": "OH(B), which leaves", "length_ang": 3.598, "bond_order": 0, "charge": -0.75, "hydrogen_bonds_accepted": 0}, {"atoms": "Si5–O6", "group": "OH", "length_ang": 1.616, "bond_order": 0.79, "charge": -0.92, "hydrogen_bonds_accepted": 0}, {"atoms": "Si5–O7", "group": "OH", "length_ang": 1.606, "bond_order": 0.8, "charge": -0.92, "hydrogen_bonds_accepted": 0}, {"atoms": "Si5–O8", "group": "OH", "length_ang": 1.644, "bond_order": 0.7, "charge": -0.87, "hydrogen_bonds_accepted": 1}, {"atoms": "Si5–F9", "group": "F", "length_ang": 1.608, "bond_order": 0.62, "charge": -0.58, "hydrogen_bonds_accepted": 0}]}], "barrier": {"at_25_C_kJ_per_mol": {"ωB97M-V": 51.4, "PBE0-D3(BJ)": 54.4, "r²SCAN-D4": 47.2, "LC-ωPBE-D3(BJ)": 56.9, "ωB97M-V in C-PCM": 58.3}, "range_over_the_methods_kJ_per_mol": 11.1, "that_range_as_percent_of_ωB97M-V's_barrier": 22, "by_ωB97M-V_it_runs": "from the separate reactants to saddle 1", "its_parts_by_ωB97M-V_kJ_per_mol": {"energy_in_a_vacuum": -74.7, "the_continuum": 50.1, "zero_point_energy": 18.1, "thermal_enthalpy": -3.4, "minus_T_times_entropy": 61.3}, "the_same_rise_by_the_structures'_B3LYP-D4_kJ_per_mol": 53.4}, "rates": [{"celsius": 25, "barrier_by_ωB97M-V_kJ_per_mol": 51.4, "log10_of_the_rate_per_second_with_1_mol_per_L_of_etchant_with_its_parts_together": {"ωB97M-V": 3.8, "PBE0-D3(BJ)": 3.3, "r²SCAN-D4": 4.5, "LC-ωPBE-D3(BJ)": 2.8, "ωB97M-V in C-PCM": 2.6}}, {"celsius": 80, "barrier_by_ωB97M-V_kJ_per_mol": 62.8, "log10_of_the_rate_per_second_with_1_mol_per_L_of_etchant_with_its_parts_together": {"ωB97M-V": 3.6, "PBE0-D3(BJ)": 3.1, "r²SCAN-D4": 4.2, "LC-ωPBE-D3(BJ)": 2.8, "ωB97M-V in C-PCM": 2.6}}], "another_path": {"mechanism": "associative: the centre takes a new group, and the bond breaks afterwards", "points": ["the reactants' complex", {"point": "saddle 4", "what": "Between the two ends of its descents, Si5–F9 forms, H19 moves from O11 to O13, H20 moves from O13 to O6 and H26 moves from F9 to O12.", "unstable_mode_per_cm": "215i", "that_mode_mostly_changes": ["Si5–F9", "F9–H26", "O12–H26"], "free_energy_at_25_C_kJ_per_mol": {"ωB97M-V": 51.5, "PBE0-D3(BJ)": 54.1, "r²SCAN-D4": 46.0, "LC-ωPBE-D3(BJ)": 56.2, "ωB97M-V in C-PCM": 60.2}, "energy_without_thermal_terms_by_ωB97M-V_kJ_per_mol": -21.0, "centre": "Si5", "centre's_charge": 1.93, "centre's_neighbours": [{"atoms": "Si5–O4", "group": "O(B), which leaves", "length_ang": 1.632, "bond_order": 0.67, "charge": -0.87, "hydrogen_bonds_accepted": 0}, {"atoms": "Si5–O6", "group": "OH", "length_ang": 1.704, "bond_order": 0.61, "charge": -0.86, "hydrogen_bonds_accepted": 1, "angle_from_the_leaving_atom": 97}, {"atoms": "Si5–O7", "group": "OH", "length_ang": 1.641, "bond_order": 0.77, "charge": -0.9, "hydrogen_bonds_accepted": 0, "angle_from_the_leaving_atom": 121}, {"atoms": "Si5–O8", "group": "OH", "length_ang": 1.66, "bond_order": 0.71, "charge": -0.88, "hydrogen_bonds_accepted": 1, "angle_from_the_leaving_atom": 114}, {"atoms": "Si5–F9", "group": "F", "length_ang": 2.136, "bond_order": 0.23, "charge": -0.59, "hydrogen_bonds_accepted": 1, "angle_from_the_leaving_atom": 82}], "other_changing_bonds": [{"atoms": "O6–H20", "length_ang": 1.535, "bond_order": 0.18}, {"atoms": "F9–H26", "length_ang": 1.242, "bond_order": 0.32}, {"atoms": "O11–H19", "length_ang": 1.383, "bond_order": 0.28}, {"atoms": "O12–H26", "length_ang": 1.124, "bond_order": 0.5}, {"atoms": "O13–H19", "length_ang": 1.09, "bond_order": 0.55}, {"atoms": "O13–H20", "length_ang": 1.032, "bond_order": 0.64}]}, {"point": "intermediate 3", "what": "an adduct", "molecules": "BSiH₆O₆F + Cl⁻ + H₃O⁺ + 2 H₂O", "free_energy_at_25_C_kJ_per_mol": {"ωB97M-V": 16.2, "PBE0-D3(BJ)": 21.7, "r²SCAN-D4": 17.8, "LC-ωPBE-D3(BJ)": 24.2, "ωB97M-V in C-PCM": 15.9}, "energy_without_thermal_terms_by_ωB97M-V_kJ_per_mol": -67.4, "centre": "Si5", "centre's_charge": 1.96, "centre's_neighbours": [{"atoms": "Si5–O4", "group": "O(B), which leaves", "length_ang": 1.643, "bond_order": 0.66, "charge": -0.88, "hydrogen_bonds_accepted": 0}, {"atoms": "Si5–O6", "group": "OH", "length_ang": 1.651, "bond_order": 0.75, "charge": -0.91, "hydrogen_bonds_accepted": 0, "angle_from_the_leaving_atom": 123}, {"atoms": "Si5–O7", "group": "OH", "length_ang": 1.676, "bond_order": 0.67, "charge": -0.86, "hydrogen_bonds_accepted": 1, "angle_from_the_leaving_atom": 114}, {"atoms": "Si5–O8", "group": "OH₂", "length_ang": 1.962, "bond_order": 0.34, "charge": -0.69, "hydrogen_bonds_accepted": 0, "angle_from_the_leaving_atom": 85}, {"atoms": "Si5–F9", "group": "F", "length_ang": 1.68, "bond_order": 0.54, "charge": -0.63, "hydrogen_bonds_accepted": 0, "angle_from_the_leaving_atom": 96}]}, {"point": "saddle 5", "what": "Between the two ends of its descents, H19 moves from O7 to O11.", "unstable_mode_per_cm": "404i", "that_mode_mostly_changes": ["O11–H19", "O7–H19"], "free_energy_at_25_C_kJ_per_mol": {"ωB97M-V": 19.3, "PBE0-D3(BJ)": 21.7, "r²SCAN-D4": 13.7, "LC-ωPBE-D3(BJ)": 23.8, "ωB97M-V in C-PCM": 19.7}, "energy_without_thermal_terms_by_ωB97M-V_kJ_per_mol": -57.5, "note": "By ωB97M-V, with the thermal terms, it lies under a neighbouring minimum, and so is no barrier from that side.", "centre": "Si5", "centre's_charge": 1.95, "centre's_neighbours": [{"atoms": "Si5–O4", "group": "O(B), which leaves", "length_ang": 1.709, "bond_order": 0.55, "charge": -0.89, "hydrogen_bonds_accepted": 0}, {"atoms": "Si5–O6", "group": "OH", "length_ang": 1.674, "bond_order": 0.7, "charge": -0.89, "hydrogen_bonds_accepted": 1, "angle_from_the_leaving_atom": 93}, {"atoms": "Si5–O7", "group": "OH₂", "length_ang": 1.73, "bond_order": 0.57, "charge": -0.76, "hydrogen_bonds_accepted": 0, "angle_from_the_leaving_atom": 87}, {"atoms": "Si5–O8", "group": "OH", "length_ang": 1.692, "bond_order": 0.65, "charge": -0.84, "hydrogen_bonds_accepted": 1, "angle_from_the_leaving_atom": 91}, {"atoms": "Si5–F9", "group": "F", "length_ang": 1.716, "bond_order": 0.51, "charge": -0.65, "hydrogen_bonds_accepted": 0, "angle_from_the_leaving_atom": 174}], "other_changing_bonds": [{"atoms": "O7–H19", "length_ang": 1.205, "bond_order": 0.41}, {"atoms": "O11–H19", "length_ang": 1.207, "bond_order": 0.42}]}, "intermediate 1", "saddle 2", "intermediate 2", "saddle 3", "the products' complex"], "barrier_at_25_C_kJ_per_mol": {"ωB97M-V": 51.5, "PBE0-D3(BJ)": 54.1, "r²SCAN-D4": 46.0, "LC-ωPBE-D3(BJ)": 56.2, "ωB97M-V in C-PCM": 60.2}}, "net_reaction": {"about": "That bond's reaction with the neutral reagent, between separate molecules in the continuum with no explicit water, each at 1 mol/L but for water, which is pure. Against eight measured equilibria, ωB97M-V's net reactions are 28 kJ/mol (109%) too favourable for the four in which HF replaces a borate's OH, and 6 (47%) off on average for the rest. Against the NBS tables (Wagman et al., J. Phys. Chem. Ref. Data 11, Suppl. 2, 1982), ωB97M-V in SMD hydrates a lone HF 14 kJ/mol (43%) too weakly, and a water 4 kJ/mol (16%) too strongly, which by itself makes the side with HF too high.", "smiles": "F + OB(O)O[Si](O)(O)O >> OB(O)O + O[Si](O)(O)F", "free_energy_at_25_C_kJ_per_mol": {"ωB97M-V": -44.6, "PBE0-D3(BJ)": -44.4, "r²SCAN-D4": -47.5, "LC-ωPBE-D3(BJ)": -43.7, "CCSD(T)": -44.7, "ωB97M-V in C-PCM": -41.3}, "energy_without_thermal_terms_by_ωB97M-V_kJ_per_mol": -35.8}, "starts_in_the_search": 8638, "series": ["Si(OH)₃ bound to a glass's dopant through O, in which what changes is the group that leaves", "Si(OH)₃–OB(OH)₂ with each etchant"], "structures_ang": {"the separate cluster": ["O 2.422 1.452 0.560", "B 1.533 0.458 0.258", "O 1.956 -0.838 0.142", "O 0.203 0.745 0.060", "Si -1.135 -0.137 -0.262", "O -1.400 -1.011 1.094", "O -0.992 -1.056 -1.603", "O -2.360 0.864 -0.652", "H 2.009 2.328 0.617", "H 2.907 -0.954 0.293", "H -2.158 -1.614 1.121", "H -0.351 -1.783 -1.606", "H -2.633 1.546 -0.021"], "the reactants' complex": ["O 0.422 0.333 -2.807", "B 0.028 1.082 -1.720", "O -1.258 1.504 -1.606", "O 0.996 1.375 -0.788", "Si 1.636 0.969 0.643", "O 0.421 0.590 1.678", "O 2.519 -0.406 0.527", "O 2.624 2.149 1.161", "F -0.327 -2.978 -0.553", "Cl -1.923 2.494 1.272", "O -3.190 -0.355 1.019", "O -1.043 -1.597 1.473", "O 1.534 -1.951 -1.592", "H -0.294 0.164 -3.439", "H -1.461 1.934 -0.740", "H -0.769 -2.139 0.667", "H 3.486 -0.350 0.464", "H 2.364 3.079 1.080", "H -3.869 -0.504 1.697", "H 0.519 -2.512 -1.045", "H -1.965 -1.140 1.281", "H -0.351 1.224 1.670", "H -0.390 -0.839 1.577", "H -2.911 0.589 1.127", "H 1.197 -1.235 -2.181", "H 2.005 -1.479 -0.865"], "saddle 1": ["O 1.540 2.025 -0.803", "B 0.609 1.940 0.196", "O 0.032 3.083 0.690", "O 0.271 0.729 0.734", "Si -1.028 -0.152 1.191", "O -2.185 0.701 0.297", "O -1.708 0.003 2.679", "O -1.173 -1.607 0.369", "F 0.419 -1.233 2.252", "Cl 2.533 -0.823 -1.754", "O -0.419 -1.314 -2.130", "O 2.532 -1.452 1.196", "O -1.602 0.892 -2.353", "H 1.868 1.145 -1.097", "H 0.349 3.888 0.253", "H -3.107 0.433 0.417", "H -1.230 -0.434 3.399", "H -0.679 -2.344 0.762", "H -0.867 -0.381 -2.334", "H -1.880 0.950 -1.400", "H -0.732 -1.539 -1.191", "H 0.576 -1.163 -2.057", "H 2.845 -2.369 1.297", "H 2.487 -1.261 0.205", "H -0.991 1.634 -2.492", "H 1.538 -1.350 1.675"], "intermediate 1": ["O 0.674 -2.791 -0.057", "B 0.827 -1.476 -0.436", "O 2.129 -1.056 -0.660", "O -0.207 -0.615 -0.583", "Si -1.799 -0.513 0.050", "O -2.003 -2.177 0.004", "O -2.195 0.486 -1.280", "O -1.208 0.230 1.456", "F -3.411 -0.306 0.625", "Cl 2.029 2.130 -1.132", "O -0.525 1.669 -2.628", "O 2.760 -0.493 2.068", "O 1.049 1.360 1.639", "H -0.281 -2.969 0.062", "H 2.154 -0.106 -0.907", "H 3.650 -0.167 2.279", "H -3.082 0.878 -1.280", "H -1.877 0.517 2.097", "H -1.272 1.148 -2.019", "H 1.308 1.685 0.724", "H -0.875 2.545 -2.874", "H -2.847 -2.500 0.352", "H 2.815 -0.838 1.151", "H 0.324 1.824 -2.093", "H 1.744 0.635 1.881", "H 0.120 0.901 1.562"], "saddle 2": ["O 0.862 1.328 2.457", "B 0.806 0.141 1.772", "O 0.766 -1.045 2.447", "O 0.783 0.224 0.392", "Si 1.114 -1.015 -0.890", "O 0.320 -2.164 0.054", "O 0.157 -0.068 -1.909", "O 2.740 -0.718 -0.706", "F 1.388 -2.155 -2.138", "Cl -2.142 3.253 0.201", "O -2.213 0.533 -1.046", "O -2.295 -1.359 0.645", "O 0.699 2.548 -0.339", "H 0.841 1.211 3.418", "H 0.636 -1.783 1.814", "H -1.391 -1.732 0.523", "H 0.108 -0.394 -2.820", "H 3.302 -1.236 -1.300", "H -1.280 0.374 -1.430", "H -0.253 2.857 -0.166", "H -2.219 1.447 -0.609", "H 0.330 -3.064 -0.305", "H -2.326 -1.059 1.568", "H -2.326 -0.192 -0.308", "H 0.838 2.599 -1.302", "H 0.757 1.468 -0.025"], "intermediate 2": ["O 0.432 -2.422 -0.129", "B 1.023 -1.259 0.260", "O 2.311 -1.031 -0.102", "O 0.285 -0.319 0.999", "Si -1.615 -0.012 1.220", "O -1.788 -1.657 1.063", "O -1.482 0.925 -0.164", "O -1.184 0.646 2.671", "F -3.265 0.284 1.387", "Cl 2.938 1.942 -1.058", "O 0.244 1.028 -2.070", "O 0.355 -1.389 -2.903", "O 1.644 1.693 1.748", "H -0.485 -2.464 0.233", "H 2.598 -0.094 -0.154", "H 0.286 -1.968 -2.117", "H -2.308 1.345 -0.451", "H -1.916 1.039 3.169", "H -0.409 1.014 -1.284", "H 1.067 2.430 2.004", "H 1.151 1.325 -1.735", "H -2.700 -1.984 1.049", "H -0.414 -1.606 -3.454", "H 0.311 0.061 -2.427", "H 2.088 1.977 0.913", "H 0.832 0.497 1.330"], "saddle 3": ["O 0.374 -2.383 -0.228", "B 0.968 -1.242 0.240", "O 2.277 -1.032 -0.081", "O 0.213 -0.347 0.983", "Si -1.992 -0.024 1.141", "O -2.015 -1.610 0.698", "O -1.625 1.089 -0.036", "O -1.655 0.349 2.693", "F -3.609 0.261 1.218", "Cl 2.880 1.971 -0.961", "O 0.147 1.173 -1.939", "O 0.130 -1.197 -2.876", "O 1.391 1.845 1.772", "H -0.568 -2.401 0.058", "H 2.572 -0.097 -0.072", "H 0.890 -1.396 -3.447", "H -2.373 1.635 -0.329", "H -0.764 0.184 3.032", "H -0.496 1.145 -1.154", "H 1.949 2.050 0.984", "H 1.066 1.434 -1.604", "H -2.889 -2.006 0.556", "H 0.217 -1.801 -2.109", "H 0.186 0.218 -2.343", "H 2.019 1.708 2.498", "H 0.705 0.474 1.306"], "the products' complex": ["O -1.568 2.112 -0.191", "B -0.301 2.206 0.307", "O 0.566 3.135 -0.257", "O 0.240 1.472 1.319", "Si 2.120 0.090 -1.419", "O 2.650 1.603 -1.210", "O 0.595 0.060 -1.924", "O 2.253 -0.873 -0.093", "F 3.109 -0.525 -2.527", "Cl -3.502 -0.296 0.399", "O -1.267 -1.757 -1.164", "O -1.169 -0.656 2.350", "O 0.211 -2.230 0.879", "H -2.128 1.371 0.134", "H 0.163 3.638 -0.981", "H 2.007 2.258 -0.846", "H -0.070 -0.635 -1.689", "H 3.109 -0.995 0.348", "H 1.043 -1.735 0.607", "H -2.038 -0.600 1.873", "H -2.067 -1.321 -0.767", "H -1.592 -2.442 -1.770", "H -1.366 -0.812 3.287", "H -0.326 0.774 1.715", "H -0.390 -2.190 0.050", "H -0.283 -1.651 1.568"], "saddle 4": ["O 0.080 3.037 0.693", "B 0.653 1.914 0.149", "O 1.601 2.032 -0.829", "O 0.282 0.680 0.609", "Si -0.997 -0.148 1.191", "O -2.197 0.679 0.308", "O -1.576 0.131 2.701", "O -1.212 -1.639 0.493", "F 0.526 -1.195 2.261", "Cl 2.569 -0.777 -1.825", "O -0.478 -1.325 -2.196", "O 2.564 -1.493 1.098", "O -1.718 0.804 -2.201", "H 0.418 3.859 0.307", "H 1.923 1.158 -1.153", "H -3.119 0.441 0.489", "H -1.068 -0.271 3.420", "H -0.691 -2.354 0.891", "H -1.129 -0.109 -2.291", "H -1.969 0.845 -1.201", "H -0.740 -1.630 -1.295", "H 0.498 -1.164 -2.130", "H 2.828 -2.428 1.159", "H 2.506 -1.264 0.115", "H -1.141 1.565 -2.394", "H 1.586 -1.349 1.632"], "intermediate 3": ["O 3.029 0.214 1.722", "B 1.750 -0.251 1.526", "O 1.202 -1.148 2.396", "O 1.031 0.206 0.453", "Si 1.281 1.159 -0.862", "O 2.150 2.562 -0.818", "O 0.217 0.869 -2.125", "O -0.141 2.278 -0.103", "F 2.517 0.237 -1.532", "Cl -2.718 1.057 1.027", "O -2.101 -0.209 -1.652", "O -1.514 -2.522 -0.872", "O -1.384 -1.718 1.720", "H 3.450 -0.159 2.511", "H 0.269 -1.384 2.172", "H 3.042 2.487 -1.188", "H 0.608 0.367 -2.858", "H -0.434 3.038 -0.634", "H -0.635 -2.791 -1.181", "H -0.961 1.853 0.277", "H -2.414 0.233 -0.803", "H -1.855 -1.199 -1.380", "H -1.418 -2.354 0.102", "H -1.223 0.245 -1.889", "H -1.849 -0.854 1.615", "H -1.900 -2.215 2.375"], "saddle 5": ["O 0.683 -2.787 -0.102", "B 0.833 -1.464 -0.450", "O 2.130 -1.036 -0.672", "O -0.205 -0.602 -0.570", "Si -1.789 -0.509 0.066", "O -1.996 -2.169 0.012", "O -2.181 0.502 -1.281", "O -1.213 0.243 1.468", "F -3.405 -0.287 0.598", "Cl 2.043 2.142 -1.104", "O -0.540 1.634 -2.641", "O 2.753 -0.509 2.076", "O 1.063 1.362 1.651", "H -0.269 -2.972 0.023", "H 2.154 -0.080 -0.900", "H 3.642 -0.193 2.307", "H -3.059 0.914 -1.301", "H -1.883 0.535 2.103", "H -1.362 1.075 -1.956", "H 1.325 1.687 0.734", "H -0.881 2.502 -2.916", "H -2.844 -2.495 0.347", "H 2.820 -0.843 1.157", "H 0.296 1.809 -2.116", "H 1.751 0.629 1.890", "H 0.134 0.913 1.576"]}, "run_times": ["search by a learned potential (OrbMol-v2) plus a model of solvation (26 atoms): 693 s on 32 vCPUs (Intel Xeon).", "convergence of saddles, with the descents to their ends, by B3LYP-D4 in C-PCM water, in PySCF, 5 runs (26 atoms): 326 to 1,168 s each on 8 vCPUs (AMD EPYC, Intel Xeon).", "relaxation of the lowest candidates by B3LYP-D4 in C-PCM water, in PySCF, 6 runs (26 atoms): 252 to 613 s each on 8 vCPUs (AMD EPYC, Intel Xeon).", "vibrations by B3LYP-D4 in C-PCM water, in PySCF, 12 runs (13 to 26 atoms): 165 to 1,423 s each on 16 vCPUs (AMD EPYC, Intel Xeon).", "def2-TZVPD single points in PySCF, in four functionals in SMD water, and in ωB97M-V also in C-PCM and a vacuum, 11 runs (26 atoms): 594 to 942 s each on 8 vCPUs (AMD EPYC, Intel Xeon).", "search by a learned potential (OrbMol-v2) plus a model of solvation, 2 runs (13 atoms): 172 to 255 s each on 16 vCPUs (AMD EPYC, Intel Xeon).", "relaxation of the lowest candidates by B3LYP-D4 in C-PCM water, in PySCF, 5 runs (2 to 13 atoms): 12 to 258 s each on 4 vCPUs (AMD EPYC).", "vibrations by B3LYP-D4 in C-PCM water, in PySCF, 4 runs (2 to 13 atoms): 7 to 166 s each on 4 vCPUs (AMD EPYC).", "search by a learned potential (OrbMol-v2) plus a model of solvation, 3 runs (2 to 8 atoms): 11 to 184 s each on 4 vCPUs (AMD EPYC).", "def2-TZVPD single points in PySCF, in four functionals in SMD water, and in ωB97M-V also in C-PCM and a vacuum, 5 runs (2 to 13 atoms): 11 to 234 s each on 4 vCPUs (AMD EPYC)."]}